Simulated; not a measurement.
{"formula": "NiSi", "space_group": "Pnma", "property": "relaxed structure and ground state", "method": {"name": "B3LYP", "program": "dft", "in_general": "The crystal is relaxed with density functional theory in a plane-wave PAW code, using B3LYP, a hybrid functional that was fitted to molecules, with a fifth of exact exchange, with spin. DFT starts from a learned potential's guess (PET-MAD or PET-OMat) where that lies near the starting structure, and from the starting structure too where the guess goes far. A few collinear magnetic orders are tried wherever a moment survives, and the relaxation keeps the starting symmetry unless such an order lowers it. All this is at 0 K, for perfectly ordered crystals, without zero-point energy, spin–orbit coupling, a Hubbard U or long-range dispersion forces. Here r²SCAN relaxes each crystal first and searches its magnetic orders. B3LYP then relaxes it again on a coarser k-mesh, and its energy is corrected to the usual mesh by the change that r²SCAN shows between the two. In HSE06, where we tested it, that leaves an error of about 2 meV per atom in an insulator, and up to 20 in a metal. Where both functionals give a crystal no moments and a gap of over 0.15 eV, and r²SCAN shows that the coarser mesh displaces its structure, that is corrected in the same way.", "caveats": ["Elemental Ni's magnetic order and energy are in doubt, since its d orbitals have several states. In our tests in HSE06, a ferromagnet of lower symmetry lay 0.05 eV per atom below the cubic one that was compared."]}, "notes": ["B3LYP began from r²SCAN's result, and ran on a coarser k-mesh. Its energy is corrected to the usual mesh by the change that r²SCAN shows between the two, which in a metal leaves it uncertain by 5 to 20 meV per atom.", "Elemental Ni's magnetic order and energy are in doubt, since its d orbitals have several states. In our tests in HSE06, a ferromagnet of lower symmetry lay 0.05 eV per atom below the cubic one that was compared."], "structure": {"cell": {"a": 5.173, "b": 3.387, "c": 5.638}, "sites": [["Ni", "4c", 0.0045, 0.25, 0.1919], ["Si", "4c", 0.1836, 0.25, 0.5838]], "relaxed_in": "B3LYP", "starting_structure": "a measured one from the Crystallography Open Database", "before_relaxation": {"space_group": "Pnma", "cell": {"a": 5.173, "b": 3.338, "c": 5.605}, "sites": [["Ni", "4c", 0.0078, 0.25, 0.1875], ["Si", "4c", 0.1787, 0.25, 0.5825]]}}, "values": {"volume_Å3_per_atom": 12.35, "density_g_per_cm3": 5.84, "formation_energy_eV_per_atom": -0.357, "band_gap_eV": 0.0, "magnetic_order": "none"}, "measured": ["Measured at an unlisted temperature: a = 5.173 Å, b = 3.338 Å and c = 5.605 Å (Lord et al., Journal of Applied Crystallography, 2015; COD 2300558). The relaxed volume is 2.1% larger. In the measured cell, the relaxed fractional coordinates put every atom within 0.03 Å of its measured place."], "notes_on_the_results": {"notes": ["Relaxed NiSi: space group Pnma, 8 atoms in the primitive cell, 12.35 Å³ per atom, 5.84 g/cm³", "Neighbours: Ni has 6 Si at 2.27 to 2.42 Å and 4 Ni (2 at 2.67 and 2 at 2.75 Å). Si has 6 Ni at 2.27 to 2.42 Å and 2 Si at 2.71 Å.", "Formation energy: −0.357 eV per atom, from ferromagnetic fcc Ni (space group Fm-3m) and Si (space group Fd-3m).", "Magnetism: no moments. No lower state with moments came from a search in r²SCAN, or from a start with high spins in B3LYP.", "r²SCAN had relaxed the crystal to 11.89 Å³ per atom.", "Band gap (B3LYP): none, so it is a metal."]}, "run_times": {"this_calculation": ["r²SCAN single point, 7 runs (8 atoms): from 4 s (350 k-points, light settings) to 8 s (924 k-points) on 4 vCPUs (AMD EPYC), summing to 41 s.", "r²SCAN relaxation (8 atoms, 400 k-points, 8 steps): 22 s on 16 vCPUs (AMD EPYC).", "B3LYP single point, 3 runs (8 atoms, 128 k-points): from 36 s to 2.0 min (spin-polarised) on 16 vCPUs (AMD EPYC), summing to 3.4 min.", "B3LYP relaxation (8 atoms, 128 k-points, 5 steps): 3.8 min on 16 vCPUs (AMD EPYC).", "Together these used 2.1 vCPU-hours."]}}